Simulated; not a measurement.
{"formula": "PtSe", "space_group": "P4_2/mmc", "property": "refractive index and optical absorption", "method": {"name": "r²SCAN by independent particles, moved to HSE06's gap, without excitons, local fields, phonons or spin–orbit coupling", "program": "dft", "known_error": "In our tests on 54 crystals with direct gaps over 1.2 eV, it missed the refractive index measured below the gap by 3% on average, while Abbe numbers were about a quarter too high, and absorption near the edge was often only half the measured."}, "notes": ["The onsets share the error of HSE06's gap. In our tests on nine compounds of Pd, Pt or Ir without moments, none an oxide, fluoride or chloride, HSE06 missed the measured gap by 0.3 eV on average, either way.", "The remaining notes are on the crystal's structure and ground state.", "The ground state's two gaps alone don't show whether spin–orbit coupling has inverted the bands."], "caution": "Some of these results are doubtful; see the notes after them.", "values": {"refractive_index_at_long_wavelengths": 3.39, "electronic_permittivity": 11.6, "refractive_index_at_589_nm": 4.27, "refractive_index_at_589_nm_by_polarisation": {"across c": 3.72, "along c": 5.37}, "birefringence_at_long_wavelengths": 0.663, "birefringence_at_589_nm": 1.644, "abbe_number": null, "onset_of_direct_absorption_at_1_per_μm_eV": 1.91, "onset_above_band_gap_eV": 0.99, "onset_of_direct_absorption_at_10_per_μm_eV": 2.26, "direct_absorption_at_589_nm_per_μm": 4.1, "efficiency_of_an_ideal_solar_cell_0.5_μm_thick_by_direct_absorption_percent": 14.1}, "structure": {"cell": {"a": 3.669, "c": 6.433}, "sites": [["Pt", "2c", 0, 0.5, 0], ["Se", "2e", 0, 0, 0.25]], "relaxed_in": "r²SCAN", "starting_structure": "a calculated one, made by putting other elements into a structure from the Materials Project or the Crystallography Open Database and relaxing it with the learned potential PET-OMat"}, "ground_state": {"method": "r²SCAN", "program": "dft", "energy_above_hull_meV_per_atom": 17, "magnetic_order": "none"}, "notes_on_the_results": {"notes": ["Every transition is moved up by 0.91 eV, which makes the least direct gap 1.26 eV, as in HSE06. The band gap in HSE06 is 0.93 eV, and without phonons nothing is absorbed between the two.", "The transition across r²SCAN's least direct gap, at M, is forbidden or nearly so: its Kane energy 2|p|²/m is under 0.01 eV. The first transition at that point whose mean Kane energy is 1 eV or more lies 1.74 eV higher.", "Direct absorption that is under 1 per μm, but can still matter in a thick piece, begins at the least direct gap of 1.26 eV.", "Some polarisation reaches 1 per μm at 1.48 eV, and at 2.10 eV all of them do, a spread of 0.62 eV. By axis, it is first reached at 2.10 eV across c and 1.48 eV along c.", "Up to 8 eV, the mean ε₂, smoothed, has peaks of 19 at 3.4 eV and 9.3 at 6.2 eV.", "Light of 589 nm lies above the direct gap, so the index there is the real part of a complex one, which we haven't tested and which can change fast with the wavelength. The mean index rises by 0.5088 from 656 to 486 nm, for an Abbe number of 6.4, which doesn't count, since the crystal absorbs at or near those wavelengths.", "The mean indices, the absorption, its onsets and the efficiency are from n and k averaged over the three principal polarisations, whose permittivities are the eigenvalues of the complex tensor. The electronic permittivity is the mean of those eigenvalues in the static limit, and so needn't be the mean index squared. At 589 nm the three polarisations have indices of 3.72, 3.72 and 5.37, and coefficients 4πk/λ of 1.2, 1.2 and 9.8 per μm. Where the polarisations differ much, a real film or powder can be far from their mean, depending on its grains' size and orientation.", "Sunlight (AM1.5G) offers 51.8 mA/cm² above the band gap of 0.93 eV, of which a film 500 nm thick on a mirror, with no reflection at its front, absorbs 24.6. With only the radiative loss of a perfect absorber with that gap, a film's efficiency would be 14.1%. That counts only direct absorption. With so indirect a gap a real film also absorbs with a phonon's help, as silicon does, and could be far more efficient. That is as uncertain as the absorption near the edge.", "The shift exceeds the gap that it corrects, so the strength of the absorption near the edge is uncertain. If p, d or f levels of Pt form a band edge, spin–orbit coupling mixes them, which can brighten a weak or forbidden transition, though not one that parity forbids, and can shrink the spread between polarisations.", "Spin–orbit coupling, which is left out, narrows the least direct gap by 0.07 eV, and may move the onsets by as much.", "The remaining notes are on the crystal's structure and ground state.", "In r²SCAN, a gap as narrow as this crystal's is often half the real one, or less."]}, "run_times": {"this_property": ["HSE06 single point with band energies (4 atoms, 216 k-points, bands at 3 k-points): 37 s on 16 vCPUs (AMD EPYC).", "HSE06 single point (4 atoms, 216 k-points): 13 s on 16 vCPUs (AMD EPYC).", "r²SCAN single point with independent-particle optics, 2 runs (4 atoms, 384 k-points): 6 s (1 k-point for the optics, 16 empty bands) and 1.7 min (28 empty bands) on 4 vCPUs (AMD EPYC).", "Together these used 21 vCPU-minutes."]}}